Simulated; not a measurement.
{"formula": "Mg4Ag3Zn", "space_group": "R-3m", "property": "plasma frequency and Fermi velocity", "method": {"name": "r²SCAN", "program": "The DFT code and BoltzTraP2 26.3.1", "known_error": "In our tests on 28 metals, its plasma frequencies missed the measured ones by 13% in the median and were mostly too high, most of all in the magnets Fe and FeSn, at 1.7 and 2.6 times the measured."}, "notes": ["BoltzTraP2 interpolated the bands from 396 irreducible k-points. The sums over the Fermi surface are at 300 K, without spin–orbit coupling. The plasma frequency is Drude's, unscreened. All electrons are taken to have one mean free path λ, which isn't calculated. Correlations that make electrons heavier are left out."], "values": {"plasma_frequency_eV": 7.95, "rms_fermi_velocity_1e5_m_per_s": 12.8, "resistivity_times_mean_free_path_1e-16_ohm_m2": 10.2, "lowest_plasma_frequency_eV": 7.69, "highest_plasma_frequency_eV": 8.08, "resistivity_times_mean_free_path_along_best_axis_1e-16_ohm_m2": 9.79, "resistivity_times_mean_free_path_along_worst_axis_1e-16_ohm_m2": 11.1}, "structure": {"cell": {"a": 4.657, "c": 22.828}, "sites": [["Mg", "6c", 0, 0, 0.1252], ["Mg", "6c", 0, 0, 0.3753], ["Ag", "3a", 0, 0, 0], ["Ag", "6c", 0, 0, 0.2502], ["Zn", "3b", 0, 0, 0.5]], "relaxed_in": "r²SCAN", "starting_structure": "a calculated one from the Alexandria database"}, "ground_state": {"method": "r²SCAN", "program": "dft", "energy_above_hull_meV_per_atom": 16, "magnetic_order": "none"}, "notes_on_the_results": {"notes": ["The plasma frequency is 8.08 eV in the ab plane and 7.69 along c, with a root mean square of 7.95. On their own k-mesh, these sums have 0.27 states per eV and atom at the Fermi level.", "The resistivity times λ is 9.79 × 10⁻¹⁶ Ω m² in the ab plane and 11.1 along c, with a harmonic mean of 10.2."]}, "run_times": {"this_property": ["r²SCAN single point with band energies, 2 runs (8 atoms, 338 k-points): 12 s (bands at 58 k-points) and 20 s (bands at 144 k-points) on 4 vCPUs (AMD EPYC).", "r²SCAN single point with band energies, 3 runs (8 atoms, 338 k-points): from 10 s (bands at 320 k-points) to 15 s (bands at 396 k-points) on 16 vCPUs (AMD EPYC), summing to 38 s.", "BoltzTraP2, band interpolation and Boltzmann transport, 3 runs (8 atoms, 5 bands): from 11 s (58 irreducible k-points) to 12 s (396 irreducible k-points) on 4 vCPUs (AMD EPYC), summing to 35 s.", "Together these used 15 vCPU-minutes."]}}